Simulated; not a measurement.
{"formula": "AuPO4", "space_group": "C2/c", "property": "large polarons", "method": {"name": "r²SCAN, by Fröhlich's model and Feynman's solution of it, from the band masses, the Born charges and the vibrations at Γ", "program": "dft", "known_error": "In our tests on six simple semiconductors and halides, the electrons' coupling lay within 20% of the value that follows from measurements in five (listed by Devreese, arXiv:cond-mat/0004497) and was half of it in CuCl (whose measured phonon we took from memory), and holes, edges of d or f bands and compounds of Pb, Bi or Po weren't tested."}, "notes": ["Spin–orbit coupling is left out. Where the edge is made of the p, d or f levels of Au, it can change a mass severalfold, and the other values change with the mass.", "Masses are in electron masses, at the polar phonons' energy from each band edge, and α is the Fröhlich coupling. The model leaves out short-range forces, which can trap a carrier whatever its α.", "Here k is in the reciprocal vectors of the cell that is given.", "The remaining notes are on the crystal's structure and ground state.", "In our tests on compounds of Rh, Ir, Pd, Pt or Au with oxygen or a halogen, the gap in r²SCAN was typically 30 to 50% narrower than HSE06's, which may itself be too wide."], "values": {"electron_frohlich_coupling": 2.6, "electron_polaron_binding_meV": null, "electron_polaron_mass_m_e": null, "hole_frohlich_coupling": null, "hole_polaron_binding_meV": null, "hole_polaron_mass_m_e": null, "mean_longitudinal_polar_phonon_meV": 87}, "structure": {"cell": {"a": 7.73, "b": 5.743, "c": 7.73, "beta": 97.72}, "sites": [["Au", "4c", 0.25, 0.25, 0], ["P", "4e", 0, 0.0757, 0.25], ["O", "8f", 0.0205, 0.2267, 0.0882], ["O", "8f", 0.1693, 0.069, 0.7858]], "relaxed_in": "r²SCAN", "starting_structure": "a calculated one from the Materials Project"}, "ground_state": {"method": "r²SCAN", "program": "dft", "energy_above_hull_meV_per_atom": 0, "magnetic_order": "none"}, "notes_on_the_results": {"notes": ["ε∞ is 3.87 and ε₀ is 5.75, and 1/ε∞ − 1/ε₀, as a mean over directions, is 0.0853. The longitudinal polar modes that screen most lie between 33 and 137 meV. One mean stands for them only roughly.", "Electrons, at the zone-boundary point k = (1, 0, 0): the conductivity mass is 5.0, and α uses ⟨√m⟩² = 5.3. Summed over the polar modes, α is 2.60, and with a mean phonon of 87 meV the length √(ħ/2mω) is 2.9 Å. The polaron is bound by 234 meV, and its mass is 8.7. The polaron's binding and mass count as no value, and α is rough, since the length is too short for a model that treats the crystal as a continuum.", "Holes, at the zone-boundary point k = (1, 0, 0): the conductivity mass is 2.3, and α uses ⟨√m⟩² = 3.3. Summed over the polar modes, α is 2.11, and with a mean phonon of 86 meV the length √(ħ/2mω) is 3.7 Å. The polaron is bound by 186 meV, and its mass is 4.2. With the band's anisotropy, the coupling is taken to add to the polaron's mass as α = 2.87 would in a round band. By direction and band, the masses run from about 0.95 to 11 or more, so one mass stands for them only roughly. So heavy a carrier, with so short a length, may really be a small polaron, which this model doesn't describe. None of these numbers for the holes counts as a value, since in r²SCAN another valley at Γ, or a flat stretch of the band, lies within 0.05 eV of their edge, and the model leaves that out."]}, "run_times": {"this_property": ["r²SCAN DFPT Γ-point phonons, permittivity and Born charges with their ground state (12 atoms, 96 k-points, further k-points of its own for the field's response): 25 s on 16 vCPUs (Intel Xeon).", "r²SCAN single point with band energies (12 atoms, 63 k-points, bands at 105 k-points): 8 s on 16 vCPUs (AMD EPYC).", "r²SCAN single point with band energies, 3 runs (12 atoms, 63 k-points): from 8 s (bands at 13 k-points) to 8 s (bands at 22 k-points) on 4 vCPUs (AMD EPYC), summing to 24 s.", "Together these used 10 vCPU-minutes."]}}